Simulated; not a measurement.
{"formula": "La5PtAg4", "space_group": "P4/mmm", "property": "relaxed structure and formation energy", "method": {"name": "r²SCAN", "program": "dft", "known_error": "On alloys and other crystals with few anions or none in our tests, it missed measured formation enthalpies by 0.05 eV per atom and volumes by 1.5% on average. Its competing phases and elements may have used any of our builds. Put on one zero, their energies agreed within 0.13 meV per atom in nine of ten, but about one magnetic run in fifty ended in another state."}, "notes": ["A learned potential took the relaxation's first steps, and DFT finished it. No distortion of lower symmetry was looked for, except any that an order of spins or orbitals brings, so the crystal may be unstable against one.", "The values with spin–orbit coupling rest on a further run, with no atom moved. All the others leave it out.", "The hull is built from a list of measured and predicted phases of these elements, in the same method. Most of those were relaxed by a learned potential and then loosely by DFT, which in a few left the potential's cell as it was.", "In our tests the cohesive energies of 22 transition metals missed by 0.4 eV per atom on average, and a compound carries its elements' errors in proportion.", "The states at the Fermi level are averaged over about 0.1 eV.", "A label such as La1 counts that element's sites, in the structure's order.", "The formation energy is relative to double hcp La, fcc Pt and fcc Ag.", "Our list of phases has no other structure of this formula, so none was compared."], "values": {"formation_energy_eV_per_atom": -0.441, "energy_above_hull_meV_per_atom": 37, "cohesive_energy_eV_per_atom": 4.12, "band_gap_eV": 0.0, "states_at_fermi_level_per_eV_per_atom": 0.84, "unenhanced_sommerfeld_coefficient_mJ_per_K2_per_mol_of_atoms": 1.99, "density_g_per_cm3": 8.1, "volume_Å3_per_atom": 27.09, "magnetic_order": "none", "formation_energy_with_spin_orbit_eV_per_atom": -0.436, "band_gap_with_spin_orbit_eV": 0.0, "states_at_fermi_level_with_spin_orbit_per_eV_per_atom": 0.83, "dimensions_of_bonding": 3, "is_polar": false, "nearest_neighbours_Å": {"La–Pt": 3.16, "La–Ag": 3.26}, "neighbours": {"La1": "8 Ag at 3.30 Å and 6 La (4 at 3.78 and 2 at 3.88 Å)", "La2": "8 Ag (4 at 3.26 and 4 at 3.30 Å) and 6 La (4 at 3.78, 1 at 3.88 and 1 at 3.93 Å)", "La3": "4 Pt at 3.16 Å, 4 Ag at 3.37 Å and 6 La (1 at 3.39, 4 at 3.78 and 1 at 3.93 Å)", "Pt": "8 La at 3.16 Å [cube]", "Ag1": "8 La at 3.30 Å and 6 Ag (4 at 3.78, 1 at 3.82 and 1 at 3.88 Å)", "Ag2": "8 La (4 at 3.26 and 4 at 3.37 Å), 1 Pt at 3.75 Å and 5 Ag (4 at 3.78 and 1 at 3.82 Å)"}, "shortest_distances_of_other_pairs_Å": {"Pt–Pt": 3.78}, "lowest_mixture_of_other_formulas": [{"formula": "LaAg", "space_group": "Pnma", "share_of_atoms": 0.6, "formation_energy_eV_per_atom": -0.268, "structure_is_by_analogy": true}, {"formula": "La2PtAg", "space_group": "P2_1/m", "share_of_atoms": 0.4, "formation_energy_eV_per_atom": -0.792, "structure_is_by_analogy": true}], "energy_above_that_mixture_meV_per_atom": 37}, "structure": {"cell": {"a": 3.776, "c": 19.004}, "sites": [["La", "1a", 0, 0, 0], ["La", "2g", 0, 0, 0.204], ["La", "2g", 0, 0, 0.4108], ["Pt", "1d", 0.5, 0.5, 0.5], ["Ag", "2h", 0.5, 0.5, 0.102], ["Ag", "2h", 0.5, 0.5, 0.3028]], "relaxed_in": "r²SCAN", "before_relaxation": {"source": "a calculated one from the Alexandria database", "space_group": "P4/mmm", "cell": {"a": 3.761, "c": 19.275}, "sites": [["La", "1a", 0, 0, 0], ["La", "2g", 0, 0, 0.2042], ["La", "2g", 0, 0, 0.4109], ["Pt", "1d", 0.5, 0.5, 0.5], ["Ag", "2h", 0.5, 0.5, 0.1021], ["Ag", "2h", 0.5, 0.5, 0.3037]]}}, "notes_on_the_results": {"notes": ["No lower state came from starting with parallel or opposed spins."]}, "run_times": {"relaxation_and_ground_state": ["The learned potential PET-MAD, first guess at the structure, which DFT may not use (10 atoms): 12 s on 4 vCPUs (AMD EPYC).", "r²SCAN single point, 15 runs (10 atoms): from 13 s (162 k-points, light settings) to 48 s (128 k-points, spin-polarised, light settings) on 4 vCPUs (Intel Xeon), summing to 6.5 min.", "r²SCAN single point, 5 runs (20 atoms, spin-polarised, light settings): from 11 s (81 k-points) to 23 s (98 k-points) on 16 vCPUs (AMD EPYC), summing to 91 s.", "r²SCAN relaxation (10 atoms, 144 k-points, 5 steps): 9 s on 16 vCPUs (AMD EPYC).", "r²SCAN single point with band energies (10 atoms, 162 k-points, bands at 111 k-points): 14 s on 16 vCPUs (AMD EPYC).", "r²SCAN single point with density of states (10 atoms, 98 k-points, 784-point k-mesh for the density of states): 28 s on 4 vCPUs (Intel Xeon).", "r²SCAN+SOC single point with density of states (10 atoms, 98 k-points, 784-point k-mesh for the density of states): 31 s on 16 vCPUs (AMD EPYC).", "Together these used 68 vCPU-minutes."]}}